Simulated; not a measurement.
{"formula": "RbH2I3O9", "space_group": "P1", "property": "surface energy and band edges", "of": {"face": "(0 1 0)", "terminations": ["2 O, with H at 0.20 Å and O at 0.76 Å beneath it as cut", "2 O, with O at 0.82 Å beneath it as cut"]}, "method": {"name": "r²SCAN on a slab", "program": "dft"}, "notes": ["The cut isn't flat, but goes round some atoms.", "The cut breaks 9.8 Rb–O (2.99 to 3.10 Å) and 1.6 I–O (2.49 Å) bonds per nm², besides 1.6 H–O (1.75 Å) contacts, for the two new faces together.", "The slab's two sides differ, so its energy and stress are their means, and any pair of numbers is in the order of the terminations.", "The slab is bare and stoichiometric. A learned potential (PET-OMat) chose its cut.", "The values leave out spin–orbit coupling.", "The remaining notes are on the crystal's structure and ground state.", "The gap in r²SCAN is typically 20 to 30% too narrow, by our tests."], "caution": "Some of these results are doubtful; see the notes after them.", "structure": {"cell": {"a": 7.482, "b": 7.591, "c": 8.245, "alpha": 77.96, "beta": 85.04, "gamma": 82.76}, "sites": [["Rb", "1a", 0, 0, 0], ["Rb", "1a", 0.2767, 0.63, 0.3044], ["H", "1a", 0.1271, 0.8703, 0.6398], ["H", "1a", 0.1652, 0.3113, 0.6815], ["H", "1a", 0.5654, 0.2275, 0.4782], ["H", "1a", 0.7156, 0.4057, 0.8189], ["I", "1a", 0.2992, 0.5148, 0.8151], ["I", "1a", 0.4918, 0.1343, 0.2321], ["I", "1a", 0.5409, 0.9434, 0.8007], ["I", "1a", 0.7482, 0.6876, 0.4878], ["I", "1a", 0.7844, 0.5016, 0.0652], ["I", "1a", 0.9771, 0.1483, 0.4664], ["O", "1a", 0.0022, 0.5773, 0.0563], ["O", "1a", 0.0472, 0.355, 0.5002], ["O", "1a", 0.1034, 0.0015, 0.6488], ["O", "1a", 0.1792, 0.6534, 0.6457], ["O", "1a", 0.2297, 0.287, 0.7861], ["O", "1a", 0.2734, 0.0584, 0.2426], ["O", "1a", 0.3763, 0.7886, 0.9009], ["O", "1a", 0.4482, 0.2426, 0.4249], ["O", "1a", 0.4534, 0.3532, 0.0944], ["O", "1a", 0.5212, 0.4798, 0.7162], ["O", "1a", 0.5509, 0.851, 0.4999], ["O", "1a", 0.5955, 0.0179, 0.985], ["O", "1a", 0.6788, 0.6124, 0.308], ["O", "1a", 0.7409, 0.7832, 0.7954], ["O", "1a", 0.7581, 0.1626, 0.5759], ["O", "1a", 0.8251, 0.2812, 0.2043], ["O", "1a", 0.8308, 0.3875, 0.8754], ["O", "1a", 0.9103, 0.8381, 0.3819]], "relaxed_in": "r²SCAN", "starting_structure": "a measured one from the Crystallography Open Database", "slab": {"atoms": 90, "thickness_A": 22.1, "surface_cell": {"a": 7.48, "b": 8.24, "gamma": 95.0}}}, "values": {"mean_surface_energy_J_per_m2": null, "ionisation_energy_eV": null, "electron_affinity_eV": null}, "ground_state": {"method": "r²SCAN", "program": "dft", "energy_above_hull_meV_per_atom": 0, "magnetic_order": "none"}, "notes_on_the_results": {"notes": ["As cut, the slab has an electric field inside, from a polar cut or from charge that passes between its sides, and it wasn't relaxed. Another termination of this face needn't have one. Such a field tilts a slab's levels, and makes its energy depend on its thickness. So its figures are unreliable, and none is given as a value."], "on_the_method": {"known_error": "None applies, since it gives no value."}}, "run_times": {"this_property": ["The learned potential PET-OMat, first guess at the structure, which DFT may not use (30 atoms): 16 s on 4 vCPUs (AMD EPYC).", "The learned potential PET-OMat, screening and relaxations of candidate slabs, 6 runs: from 3.6 min (at most 128 atoms, 1 face) to 21 min (at most 128 atoms, 13 faces) on 16 vCPUs (AMD EPYC), summing to 50 min.", "r²SCAN single point, 27 runs: from 10 s (30 atoms, 3×3×3 k-mesh) to 11 min (180 atoms, 28 k-points, cell with vacuum) on 16 vCPUs, summing to 52 min.", "r²SCAN relaxation in a fixed cell, 4 runs (9 k-points, cell with vacuum): from 57 s (60 atoms, 10 steps) to 2.3 min (90 atoms, 11 steps) on 16 vCPUs (AMD EPYC), summing to 7.3 min.", "r²SCAN single point with band energies, 3 runs: from 11 s (30 atoms, 3×3×3 k-mesh, bands at 1 k-point) to 1.7 min (90 atoms, 9 k-points, bands at 20 k-points, cell with vacuum) on 16 vCPUs (AMD EPYC), summing to 3.3 min.", "r²SCAN single point with band energies (30 atoms, 18 k-points, bands at 1 k-point): 25 s on 4 vCPUs (AMD EPYC).", "HSE06 single point with band energies (30 atoms, 18 k-points, bands at 4 k-points): 58 s on 16 vCPUs (AMD EPYC).", "HSE06 single point, 2 runs (60 atoms, 4 k-points, cell with vacuum): 47 to 62 s each on 16 vCPUs (AMD EPYC).", "Together these used 31 vCPU-hours.", "These runs were for 10 cuts of its faces together."]}}